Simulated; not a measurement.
{"formula": "La2MgGaS5", "space_group": "Cmc2_1", "property": "orbital make-up of the electronic states", "method": {"name": "r²SCAN, with Löwdin's projections of the states", "program": "our DFT code", "known_error": "In our tests on 61 crystals, our DFT code and VASP agreed within 0.05 eV on a centre and 1 point on a share nine times in ten, but another choice of orbitals often changes a share by 10 to 60% of itself, and typically moves a centre by 0.1 eV, or by 0.3 for an early metal's d and 0.7 for a metal's p."}, "notes": ["Our DFT code projects the states on free atoms' orbitals, made orthogonal by Löwdin's method, and our own script averages over energy, so counts and shares are approximate.", "A shell's centre is the mean energy of the middle 80% of its filled states, over all its element's atoms, and its marks are the means around their 10% and 90% points. Its count includes its share of the bonds, so a formally empty shell has one too.", "Energies are from the Fermi level, and states are counted down to −12 eV, or −17 for La 5d, Ga 4s, Ga 4p and S 3p. A shell may have gaps between its marks, so its centre is a mean and needn't be a level. Weight in a distant band can pull a mark far out, and the centre too.", "Densities of states are of both spins, and are converged to about 5%, except beside narrow peaks and in dips. Those at the Fermi level are averaged over about 0.1 eV, so beside a steep edge they take in its tail.", "The rest of the states lies in shells that aren't named, such as most elements' outer s, or in no orbital, as between the atoms. Most metals' empty p shells aren't projected on, so their neighbours' counts and shares take in part of that weight.", "The d shell of La is wide enough to take in part of the neighbours' states, so its weight in the filled states and at the Fermi level can be too high.", "The f shell of La is empty in the free atom, so its count is mixed in from other states, and its weight in the filled states and at the Fermi level depends much on the projection."], "structure": {"cell": {"a": 3.963, "b": 16.922, "c": 11.741}, "sites": [["La", "4a", 0, 0.1187, 0], ["La", "4a", 0, 0.1341, 0.3648], ["Mg", "4a", 0, 0.2062, 0.6606], ["Ga", "4a", 0, 0.4431, 0.2323], ["S", "4a", 0, 0.0463, 0.6336], ["S", "4a", 0, 0.2909, 0.015], ["S", "4a", 0, 0.3155, 0.312], ["S", "4a", 0, 0.3541, 0.6792], ["S", "4a", 0, 0.4963, 0.905]], "relaxed_in": "r²SCAN", "starting_structure": "a calculated one from the Alexandria database"}, "values": {"filled_shells": {"La 5d": {"electrons_per_atom": 1.8, "centre_eV": null, "lower_mark_eV": null, "upper_mark_eV": -1.1}, "La 4f": {"electrons_per_atom": 0.2, "centre_eV": -3.51, "lower_mark_eV": -5.4, "upper_mark_eV": -0.2}, "Ga 4s": {"electrons_per_atom": 1.0, "centre_eV": -9.08, "lower_mark_eV": -15.6, "upper_mark_eV": -1.9}, "Ga 4p": {"electrons_per_atom": 1.7, "centre_eV": null, "lower_mark_eV": null, "upper_mark_eV": -3.9}, "S 3p": {"electrons_per_atom": 4.7, "centre_eV": -4.7, "lower_mark_eV": -6.7, "upper_mark_eV": -3.4}}, "states_at_the_fermi_level_per_eV_per_atom": 0.2, "mean_states_per_eV_per_atom_in_ranges_from_the_fermi_level": {"−1.5 to 0 eV": 0.074, "−0.3 to 0 eV": 0.17, "0 to 0.3 eV": 0.18, "0 to 1.5 eV": 2.18}, "shares_at_the_fermi_level_percent": {"La 5d": 42, "La 4f": 14, "Ga 4s": 13, "S 3p": 12, "Ga 4p": 7, "the rest": 11}, "states_at_the_fermi_level_per_eV_per_atom_of_its_element": {"La 5d": 0.37, "La 4f": 0.12, "Ga 4s": 0.24, "Ga 4p": 0.12, "S 3p": 0.043}}, "ground_state": {"method": "r²SCAN", "program": "our DFT code", "energy_above_hull_meV_per_atom": 107, "magnetic_order": "none"}, "notes_on_the_results": {"notes": ["Part of La 5d lies far down, among the s bands, which pull its lower mark down to −12.8 eV, and can pull its centre too, which comes out at −5.21 eV, so neither is given as a value.", "Part of Ga 4p lies far down, among the s bands, which pull its lower mark down to −14.8 eV, and can pull its centre too, which comes out at −8.34 eV, so neither is given as a value.", "Within 1.5 eV of the Fermi level the density of states, per eV and atom and averaged over about 0.1 eV, is highest (7.23) at +1.25 eV. It stays above half of that from +1.02 to +1.38 eV. Unaveraged, it is under 0.002, as in a gap or a very light band, from about −2.73 to −1.08 eV."]}, "run_times": {"this_property": ["Our DFT code, r²SCAN single point with density of states (18 atoms, 243 k-points, 1,734-point k-mesh for the density of states): 2.5 min on 16 vCPUs (AMD EPYC)."]}}